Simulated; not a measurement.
{"formula": "Rb2LaBiSe4", "space_group": "P2/m", "property": "refractive index and optical absorption", "method": {"name": "r²SCAN with spin–orbit coupling, by independent particles, with the shift that would give HSE06's gap without the coupling, and without excitons, local fields or phonons", "program": "dft", "known_error": "In our tests it missed 15 measured gaps of compounds of Tl, Pb or Bi by 0.4 eV on average, mostly too low, and eight refractive indices were 4% too high."}, "notes": ["Each transition is smeared by 0.1 eV, which limits how well an onset is placed.", "r²SCAN misplaces the f levels of La, so the transitions from or to them are unreliable.", "The remaining notes are on the crystal's structure and ground state.", "Without spin–orbit coupling, the gap in r²SCAN+rVV10 of a compound of Pb, Bi or Po can be far wider than the real one, as it is in PbTe and Bi₂Te₃.", "With spin–orbit coupling a gap in r²SCAN+rVV10 is usually too narrow, so it needn't be nearer the real one than the gap without."], "caution": "Some of these results are doubtful; see the notes after them.", "values": {"refractive_index_at_long_wavelengths": 2.63, "electronic_permittivity": 6.9, "refractive_index_at_589_nm": 3.18, "refractive_index_at_589_nm_by_polarisation": {"nearly perpendicular to the ab plane": 2.81, "at 7° from a": 3.24, "along b": 3.44}, "birefringence_at_long_wavelengths": 0.27, "birefringence_at_589_nm": 0.629, "abbe_number": null, "onset_of_direct_absorption_at_1_per_μm_eV": 2.1, "onset_above_band_gap_eV": 0.17, "onset_of_direct_absorption_at_10_per_μm_eV": 2.45, "direct_absorption_at_589_nm_per_μm": 1.1, "efficiency_of_an_ideal_solar_cell_0.5_μm_thick_by_direct_absorption_percent": 18.8}, "structure": {"cell": {"a": 7.557, "b": 4.369, "c": 8.3, "beta": 107.7}, "sites": [["Rb", "1a", 0, 0, 0], ["Rb", "1e", 0.5, 0.5, 0], ["La", "1f", 0, 0.5, 0.5], ["Bi", "1g", 0.5, 0, 0.5], ["Se", "2m", 0.2393, 0, 0.7057], ["Se", "2n", 0.269, 0.5, 0.295]], "relaxed_in": "r²SCAN+rVV10", "starting_structure": "a calculated one from the Alexandria database"}, "ground_state": {"method": "r²SCAN+rVV10", "program": "dft", "energy_above_hull_meV_per_atom": 3, "magnetic_order": "none"}, "notes_on_the_results": {"notes": ["Every transition is moved up by 0.29 eV, which without the coupling would make the least direct gap 2.54 eV, as in HSE06. The coupling narrows r²SCAN's least direct gap by 0.50 eV, to 1.75 eV, which the shift makes 2.04 eV. It narrows r²SCAN's band gap by 0.45 eV, and the same change turns the 2.37 eV in HSE06 into 1.93 eV.", "Some polarisation reaches 1 per μm at 2.06 eV, and at 2.21 eV all of them do, a spread of 0.15 eV. The first polarisation lies nearly perpendicular to the bc plane and the last at 5° from c, 88° apart.", "Up to 9 eV, the mean ε₂, smoothed by 0.1 eV, has peaks of 8.6 at 2.9 eV, 9.0 at 4.6 eV and 5.3 at 6.6 eV.", "Light of 589 nm lies above the direct gap, so the index there is the real part of a complex one, which we haven't tested and which can change fast with the wavelength. The mean index rises by 0.6233 from 656 to 486 nm, for an Abbe number of 3.5, which doesn't count, since the crystal absorbs at or near those wavelengths.", "Sunlight (AM1.5G) offers 16.3 mA/cm² above the band gap of 1.93 eV, of which a film 500 nm thick on a mirror, with no reflection at its front, absorbs 12.6 by direct transitions. With only the radiative loss of a perfect absorber with that gap, a film's efficiency would be 18.8%.", "Without the coupling, by the same functional and shift, absorption would reach 1 per μm at 2.70 eV, which is 0.33 eV above its band gap of 2.37 eV; the spread between polarisations would be 0.39 eV; the index at 589 nm would be 2.84; a film's efficiency would be 8.7%."]}, "run_times": {"this_property": ["r²SCAN single point, 2 runs (8 atoms): 10 s (36 k-points) and 28 s (144 k-points) on 4 vCPUs (Intel Xeon).", "r²SCAN single point with band energies, 2 runs (8 atoms, 36 k-points): 20 s (bands at 98 k-points) and 28 s (bands at 53 k-points) on 4 vCPUs (Intel Xeon).", "HSE06 single point with band energies (8 atoms, 48 k-points, bands at 4 k-points): 20 s on 16 vCPUs (Intel Xeon).", "r²SCAN+SOC single point with band energies (8 atoms, 36 k-points, with a search for the band edges over many further k-points): 22 s on 16 vCPUs (Intel Xeon).", "r²SCAN+SOC single point with independent-particle optics (8 atoms, 50 k-points, 1,350-point k-mesh for the optics, 224 bands): 8.6 min on 16 vCPUs (Intel Xeon).", "r²SCAN single point with independent-particle optics (8 atoms, 50 k-points, 1,350-point k-mesh for the optics, 112 bands): 38 s on 16 vCPUs (Intel Xeon).", "r²SCAN single point with independent-particle optics (8 atoms, 72 k-points, 36-point k-mesh for the optics, 112 bands, k·p interpolation between the k-points): 1.7 min on 4 vCPUs (Intel Xeon).", "Together these used 2.9 vCPU-hours."]}}